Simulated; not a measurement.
{"formula": "YAgTe2O8", "space_group": "I-4", "property": "refractive index and optical absorption", "method": {"name": "r²SCAN by independent particles, moved to HSE06's gap, without excitons, local fields, phonons or spin–orbit coupling", "program": "dft", "known_error": "In our tests on 54 crystals with direct gaps over 1.2 eV, it missed the refractive index measured below the gap by 3% on average, while Abbe numbers were about a quarter too high, and absorption near the edge was often only half the measured."}, "notes": ["The onsets share the error of HSE06's gap. In our tests on 80 compounds of Cu or Ag, HSE06 missed the measured gap by 0.35 eV on average, and was usually too narrow.", "The remaining notes are on the crystal's structure and ground state.", "r²SCAN puts Cu's and Ag's filled d levels too high, so such a compound's gap is typically 0.8 to 1.5 eV too narrow, and can close."], "caution": "Some of these results are doubtful; see the notes after them.", "structure": {"cell": {"a": 5.269, "c": 11.385}, "sites": [["Ag", "2a", 0, 0, 0], ["Y", "2c", 0, 0.5, 0.25], ["Te", "2b", 0, 0, 0.5], ["Te", "2d", 0, 0.5, 0.75], ["O", "8g", 0.1568, 0.2462, 0.4113], ["O", "8g", 0.1779, 0.7422, 0.831]], "relaxed_in": "r²SCAN", "starting_structure": "a calculated one from the Alexandria database"}, "values": {"refractive_index_at_long_wavelengths": 2.06, "electronic_permittivity": 4.23, "refractive_index_at_589_nm": 2.15, "refractive_index_at_589_nm_by_polarisation": {"across c": 2.17, "along c": 2.09}, "birefringence_at_long_wavelengths": 0.064, "birefringence_at_589_nm": 0.081, "abbe_number": null, "onset_of_direct_absorption_at_1_per_μm_eV": 2.7, "onset_above_band_gap_eV": 0.6, "onset_of_direct_absorption_at_10_per_μm_eV": 3.61, "direct_absorption_at_589_nm_per_μm": 0, "efficiency_of_an_ideal_solar_cell_0.5_μm_thick_by_direct_absorption_percent": 7.0}, "ground_state": {"method": "r²SCAN", "program": "dft", "energy_above_hull_meV_per_atom": 75, "magnetic_order": "none"}, "notes_on_the_results": {"notes": ["Every transition is moved up by 1.26 eV, which makes the least direct gap 2.51 eV, as in HSE06. The band gap in HSE06 is 2.10 eV, and without phonons nothing is absorbed between the two.", "The transition across r²SCAN's least direct gap, at Γ, is forbidden or nearly so: its Kane energy 2|p|²/m is under 0.01 eV. The first transition at that point whose mean Kane energy is 1 eV or more lies 1.37 eV higher.", "Some polarisation reaches 1 per μm at 2.65 eV, and at 2.88 eV all of them do, a spread of 0.24 eV. By axis, it is first reached at 2.65 eV across c and 2.88 eV along c.", "Up to 10 eV, the mean ε₂, smoothed by 0.1 eV, has peaks of 3.5 at 4.1 eV, 1.9 at 5.8 eV and 5.8 at 9.5 eV.", "The mean index rises by 0.1080 from 656 to 486 nm, for an Abbe number of 10.6, which doesn't count, since the crystal absorbs at or near those wavelengths.", "Sunlight (AM1.5G) offers 12.4 mA/cm² above the band gap of 2.10 eV, of which a film 500 nm thick on a mirror, with no reflection at its front, absorbs 4.3 by direct transitions. With only the radiative loss of a perfect absorber with that gap, a film's efficiency would be 7.0%. With so indirect a gap a real film also absorbs with a phonon's help, as silicon does, and could be far more efficient. That is as uncertain as the absorption near the edge.", "The shift exceeds the gap that it corrects, so the strength of the absorption near the edge is uncertain. If p, d or f levels of Te form a band edge, spin–orbit coupling mixes them, which can brighten a weak or forbidden transition, though not one that parity forbids, and can shrink the spread between polarisations.", "Spin–orbit coupling, which is left out, narrows the least direct gap by 0.20 eV, and may move the onsets by as much."]}, "run_times": {"this_property": ["HSE06 single point with band energies (12 atoms, 5×5×5 k-mesh, bands at 5 k-points): 30 s on 16 vCPUs (AMD EPYC).", "r²SCAN single point with independent-particle optics (12 atoms, 200 k-points, 100-point k-mesh for the optics, 96 bands, k·p interpolation between the k-points): 45 s on 4 vCPUs (AMD EPYC).", "r²SCAN single point with independent-particle optics (12 atoms, 200 k-points, 1 k-point for the optics, 21 empty bands): 24 s on 4 vCPUs (AMD EPYC).", "Together these used 13 vCPU-minutes."]}}